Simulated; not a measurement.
{"formula": "Cd2SnGeAs4", "space_group": "I-4", "property": "band gap under pressure", "method": {"name": "r²SCAN+rVV10, from cells of slightly less and more volume with the shape and atoms relaxed, at 0 K", "program": "dft", "known_error": "In our tests of r²SCAN on nine mostly stiff crystals without moments, the gap's dE/d ln V was on average 1.0 eV from the measured one and its dE/dP 7 meV per GPa, though a soft crystal's error per GPa can be many times that."}, "caution": "Some of these results are doubtful; see the notes after them.", "structure": {"cell": {"a": 6.033, "c": 11.619}, "sites": [["Cd", "2a", 0, 0, 0], ["Cd", "2c", 0, 0.5, 0.25], ["Sn", "2b", 0, 0, 0.5], ["Ge", "2d", 0, 0.5, 0.75], ["As", "8g", 0.2338, 0.2639, 0.6306]], "relaxed_in": "r²SCAN+rVV10", "starting_structure": "a calculated one from the Materials Project"}, "values": {"gap_slope_with_pressure_meV_per_GPa": null, "gap_slope_with_log_volume_eV": null, "least_direct_gap_slope_with_log_volume_eV": null, "hydrostatic_bulk_modulus_GPa": 60.5}, "ground_state": {"method": "r²SCAN+rVV10", "program": "dft", "energy_above_hull_meV_per_atom": 3, "band_gap_eV": 0.07, "band_gap_with_spin_orbit_eV": 0.0, "magnetic_order": "none"}, "notes_on_the_results": {"notes": ["With 1% less and more volume (steps of 0.01 in ln V), and the shape and atoms relaxed, the pressure changes by +0.62 and −0.59 GPa, which is a bulk modulus of 60.5 GPa. Each 1% of volume changes a by 0.32% and c by 0.35%.", "The r²SCAN+rVV10 gap falls under 0.05 eV, which counts as none, when stretched, so no slope is given. From the squeezed cell to the stretched one, the conduction bands begin 0.119, 0.070 and 0.020 eV above the top of the valence bands.", "Spin–orbit coupling closes the gap in r²SCAN+rVV10, so these values, which leave it out, may be far off.", "The remaining notes are on the crystal's structure and ground state.", "In r²SCAN+rVV10, a gap as narrow as this crystal's is often half the real one, or less."]}, "run_times": {"this_property": ["r²SCAN+rVV10 relaxation in a fixed cell, 5 runs (8 atoms, 432 k-points): from 28 s to 78 s (both of those: 3 steps) on 16 vCPUs (AMD EPYC), summing to 4.4 min.", "r²SCAN+rVV10 single point with band energies, 3 runs (8 atoms): from 15 s to 31 s (both of those: 200 k-points, bands at 162 k-points) on 16 vCPUs (AMD EPYC), summing to 67 s.", "Together these used 88 vCPU-minutes."]}}